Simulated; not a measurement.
{"formula": "CaSc2", "space_group": "P4/nmm", "property": "a calculation that gave no result", "of": {"calculation": "magnetocrystalline anisotropy", "settings": {"functional": "r2SCAN", "self-consistent": false}}, "method": {"name": "magnetocrystalline anisotropy, for the crystal as relaxed in r²SCAN", "program": "dft"}, "caution": "The crystal's structure or ground state is in some doubt; see the notes after the results.", "structure": {"origin_choice": 2, "cell": {"a": 3.734, "c": 13.104}, "sites": [["Ca", "2c", 0.25, 0.25, 0.1141], ["Sc", "2c", 0.25, 0.25, 0.4358], ["Sc", "2c", 0.25, 0.25, 0.6972]], "relaxed_in": "r²SCAN", "starting_structure": "a calculated one from the Alexandria database"}, "ground_state": {"method": "r²SCAN", "program": "dft", "energy_above_hull_meV_per_atom": 111, "magnetic_order": "ferromagnetic"}, "notes_on_the_results": {"notes": ["The anisotropy is not settled, since the spins' response to spin–orbit coupling could not be solved.", "The remaining notes are on the crystal's structure and ground state.", "DFT often gives a metal weak moments that the real one lacks, so this one's may not be real."]}, "run_times": {"this_calculation": ["r²SCAN single point with force-theorem magnetic anisotropy, stopped by an error (6 atoms, 200 k-points, spin-polarised): 27 s on 16 vCPUs (Intel Xeon)."]}}